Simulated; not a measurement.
{"formula": "BaFe2F8", "space_group": "C2", "property": "electronic permittivity and Born charges", "method": {"name": "HSE06 perturbation theory, with the ions held, on the structure from r²SCAN+U (U = 2.5 eV on Fe), in its magnetic order", "program": "dft", "known_error": "In our tests of HSE06 on 15 magnetic insulators, beside four in which it gave no value or didn't finish, the electronic permittivity was typically 6% from the measured one, and no crystal's mean error was much over 10%, except in two compounds of Eu, whose values were 20 and 51% too high."}, "notes": ["The indices and the reflectance, at normal incidence, hold well below the gap and above the vibrations, and the polarisability is by Clausius and Mossotti's relation. A single permittivity is a mean over directions, and the single index and the reflectance follow from the mean electronic permittivity. The principal indices are listed lowest first, and the birefringence is their spread.", "Tensors have x along a and y in the plane of a and b, and a Born tensor is that of the atom at its site's listed position, with a row for each direction of the field. An element's sites are numbered in the structure's order.", "The structure's stability wasn't tested in HSE06.", "The remaining notes are on the crystal's structure and ground state.", "In our tests on five chlorides and bromides, the gap in r²SCAN with a U was up to 1.5 eV too narrow. We have tested no fluoride, whose gap may be several eV too narrow.", "r²SCAN+U can choose the wrong magnetic order, or give one to a crystal that really has none."], "values": {"electronic_permittivity": 2.46, "refractive_index": 1.57, "principal_refractive_indices": [1.555, 1.569, 1.586], "birefringence": 0.03, "reflectance_below_the_gap": 0.049, "electronic_polarisability_Å3_per_formula_unit": 12.0, "electronic_permittivity_tensor": [[2.48, 0, -0.05], [0, 2.46, 0], [-0.05, 0, 2.45]], "born_charges_e": [{"site": "Ba", "mean": 2.77, "tensor": [[3.07, 0, 0], [0, 2.59, 0], [0.02, 0, 2.65]]}, {"site": "Fe", "mean": 3.49, "tensor": [[3.33, -0.19, -0.15], [-0.04, 3.59, 0.04], [-0.18, -0.13, 3.56]]}, {"site": "F1", "mean": -1.22, "tensor": [[-1.5, -0.36, 0.36], [-0.39, -1.3, 0.16], [0.38, 0.19, -0.85]]}, {"site": "F2", "mean": -1.19, "tensor": [[-1.24, 0.4, -0.32], [0.34, -0.97, 0.29], [-0.33, 0.31, -1.37]]}, {"site": "F3", "mean": -1.21, "tensor": [[-1.03, 0.45, 0.37], [0.47, -1.35, -0.59], [0.41, -0.6, -1.24]]}, {"site": "F4", "mean": -1.26, "tensor": [[-1.09, -0.2, -0.26], [-0.27, -1.26, -0.64], [-0.29, -0.64, -1.43]]}]}, "structure": {"cell": {"a": 13.879, "b": 4.686, "c": 4.757, "beta": 98.74}, "sites": [["Ba", "2a", 0, 0, 0], ["Fe", "4c", 0.1948, 0.6517, 0.7176], ["F", "4c", 0.0909, 0.4765, 0.8725], ["F", "4c", 0.099, 0.8903, 0.5159], ["F", "4c", 0.2017, 0.3788, 0.4191], ["F", "4c", 0.2039, 0.933, 0.0372]], "relaxed_in": "r²SCAN+U (U = 2.5 eV on Fe)", "starting_structure": "a guess, made by putting other elements into another crystal's structure, and relaxing or resizing it with learned potentials"}, "ground_state": {"method": "r²SCAN+U", "program": "dft", "energy_above_hull_meV_per_atom": 4, "magnetic_order": "antiferromagnetic"}, "run_times": {"this_property": ["HSE06 single point (11 atoms, 15 k-points, spin-polarised): 22 s on 16 vCPUs (Intel Xeon).", "HSE06 DFPT permittivity and Born charges with their ground state (11 atoms, 15 k-points, further k-points of its own for the field's response, spin-polarised): 3.5 min on 16 vCPUs (Intel Xeon).", "Together these used 62 vCPU-minutes."]}}